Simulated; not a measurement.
{"formula": "DyMnO3", "space_group": "Pnma", "property": "magnetic ground state among collinear orders", "method": {"name": "r²SCAN+U (U = 1.7 eV on Mn)", "program": "our DFT code", "known_error": "On oxides and halides with a U in our tests, it told rightly whether a magnet has a net moment or is an antiferromagnet in 158 of 184, missed measured ordered moments by 0.3 μB on average, and gave an order to 10 of 11 that really have none. Its competing phases and elements may have used one too. Put on one zero, their energies agreed within 0.13 meV per atom in nine of ten, but about one magnetic run in fifty ended in another state."}, "notes": ["The moments are spins alone, and a site's is that within a sphere whose radius is about 0.4 of its atom's shortest bond.", "A label such as O2 counts that element's sites, in the structure's order.", "Dy is calculated as trivalent, with its 4f electrons held in the core, so their moment and levels are left out. Its PAW file is pslibrary's, regenerated with an added f projector that was set by agreement with VASP.", "In our tests on oxides, the gap in r²SCAN with a U missed measured ones by 0.5 eV on average, and was about as often too wide as too narrow."], "caution": "Some of these results are doubtful; see the notes after them.", "values": {"magnetic_order_without_4f_moments": "ferromagnetic", "kind_of_order_is_decided_in_this_method": true, "net_moment_without_4f_moments_μB_per_formula_unit": 4.0, "magnetisation_without_4f_moments_T": 0.82, "site_moments_without_4f_moments_μB": {"Mn": 3.34, "O2": 0.04}, "list_of_orders": [{"order": "parallel spins", "energy_meV_per_magnetic_atom": 0}, {"order": "spins opposed in half of the Mn–Mn pairs at 3.69 Å, none at 3.93 Å and none at 5.26 Å", "energy_meV_per_magnetic_atom": 2.4}, {"order": "spins opposed in all of the Mn–Mn pairs at 3.69 Å, none at 3.93 Å and none at 5.26 Å", "energy_meV_per_magnetic_atom": 4.3}, {"order": "spins opposed in none of the Mn–Mn pairs at 3.69 Å, 1/4 at 3.93 Å and half at 5.26 Å", "energy_meV_per_magnetic_atom": 7.9}, {"order": "spins opposed in all of the Mn–Mn pairs at 3.69 Å, all at 3.93 Å and none at 5.26 Å", "energy_meV_per_magnetic_atom": 44}]}, "structure": {"cell": {"a": 5.83, "b": 7.379, "c": 5.264}, "sites": [["Dy", "4c", 0.0841, 0.25, 0.4814], ["Mn", "4a", 0, 0, 0], ["O", "4c", 0.4609, 0.25, 0.6152], ["O", "8d", 0.1733, 0.5546, 0.7014]], "relaxed_in": "r²SCAN+U (U = 1.7 eV on Mn)", "starting_structure": "a measured one from the Crystallography Open Database"}, "measured": ["The measured magnetic order of its Dy atoms is antiferromagnetic, incommensurate for Mn and commensurate for Dy, at 2.4 K, by neutron diffraction, on a single crystal (Matveeva et al., arXiv:2205.15842, 2022). The calculation holds the 4f electrons of Dy in the core, and so leaves out their moments.", "The measured magnetic order of its Mn atoms is antiferromagnetic, a cycloid of Mn moments, with Dy moments ordered too, by neutron diffraction, on a single crystal, at low temperature (Finger et al., arXiv:1412.1938, 2014).", "A real order can be non-collinear, or repeat over a longer distance than any of the few arrangements that are calculated."], "ground_state": {"method": "r²SCAN+U", "program": "our DFT code", "energy_above_hull_meV_per_atom": 0}, "notes_on_the_results": {"notes": ["By their coarse meshes of k-points, the list's energies can be several meV off.", "The pairs that O bridges at over 140° are Mn–O–Mn at 3.69 Å (141°) and 3.93 Å (144°).", "This is the lowest state found from 18 collinear starts. The list's distances and energies, per Mn, are from rougher runs with fewer k-points, on the structure relaxed from parallel spins. With the two compared states relaxed and with the full k-points, the best other state of short period lies 4.0 meV per Mn higher. An order that turns over less often, as with two layers up and two down, lies closer to parallel spins, at +2.2 meV per Mn with the full k-points, but isn't counted as the best other state. The gap depends on the magnetic order: on the k-points of the final runs in r²SCAN+U, an order with opposed spins at +4.0 meV per Mn has a gap about 0.9 eV wider than the given order's. The list leaves out further states, from +15.0 up.", "The electrons with a U may settle in several states, and this is the lowest that a search found in this cell."]}}